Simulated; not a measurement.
{"formula": "RhRuTe4", "space_group": "P2_1/c", "property": "optical response and colour of a metal", "method": {"name": "r²SCAN", "program": "dft", "known_error": "In our tests on 21 metals, its reflectance near 633 nm missed the measured one by 4 percentage points in the median, but by 19 to 28 in copper, TiN and AuAl₂, and in an earlier test by 38 in VN."}, "notes": ["The spectrum is that of independent particles, without local fields or spin–orbit coupling. The free electrons' damping isn't calculated, but taken as 0.1 eV. The transitions between bands are smeared by 0.1 eV, and their lifetimes, which would smooth peaks and dips, are left out.", "A reflectance is a flat surface's at normal incidence, and the colour is that of its mirror reflection in daylight. They and ε are means over polarisations. The film is free-standing and has that mean ε, and the sunlight is AM1.5G. The sphere is far smaller than the wavelength, and a value for a range is a mean over photon energy.", "The lowest plasmon is taken as the first energy at which ε₁ rises through zero with an ε₂ under 2, or under 5 if that zero is sharp. The strongest peak of energy loss can lie far higher."], "structure": {"cell": {"a": 6.459, "b": 6.474, "c": 6.472, "beta": 90.07}, "sites": [["Rh", "2a", 0, 0, 0], ["Ru", "2d", 0.5, 0, 0.5], ["Te", "4e", 0.1325, 0.1288, 0.6278], ["Te", "4e", 0.3737, 0.6306, 0.6309]], "relaxed_in": "r²SCAN", "starting_structure": "a calculated one from the Alexandria database"}, "values": {"unscreened_plasma_energy_of_free_electrons_eV": 2.66, "least_unscreened_plasma_energy_over_polarisations_eV": 2.31, "polarisation_of_plasmon_and_onset": "in the direction in which the crystal conducts best", "lowest_plasmon_eV": 6.01, "interband_onset_eV": null, "reflectance_percent": {"450 nm": 48, "550 nm": 50, "633 nm": 47, "650 nm": 47}, "permittivity_at_633_nm": {"ε1": 20, "ε2": 17}, "interband_ε2": {"0.5 eV": 20, "0.75 eV": 12, "1 eV": 5.6, "1.25 eV": 3.5, "1.5 eV": 8.5, "2 eV": 17, "3 eV": 20, "5 eV": 8.0}, "colour_CIELAB": {"L*": 76, "a*": -1, "b*": 1, "C*": 1}, "sunlight_absorbed_by_an_opaque_piece_percent": 55, "daylight_through_a_10_nm_film_percent": 20, "width_of_hyperbolic_range_eV": 0.0, "absorption_of_a_small_sphere_in_water_um2_per_um3": {"400 to 700 nm": 7.7, "700 to 1350 nm": 2.7}, "mean_interband_ε2_from_800_to_2500_nm": 8.7}, "ground_state": {"method": "r²SCAN", "program": "dft", "energy_above_hull_meV_per_atom": 33, "magnetic_order": "none"}, "notes_on_the_results": {"notes": ["The free electrons' plasma energy is 2.66 eV (2.9 at 33° from c, 2.8 along b and 2.3 at 33° from a). The plasmon is given for light polarised in the direction in which the crystal conducts best. That polarisation's ε₁ first rises through zero at 0.83 eV, but with an ε₂ of 10 that is too damped to count as a plasmon. The lowest zero that is sharp, or has little loss, is the plasmon at 6.01 eV.", "Up to 8 eV, the mean ε₂ of the transitions between bands has a local peak of 23 at 3.4 eV. For light polarised in the direction in which the crystal conducts best, the ε₂ of the transitions between bands is already over 1 at 0.3 eV, the lowest energy that is looked at, so no onset is given. A clear window, in which it stays under 1 just above the plasmon, is looked for only where the plasmon lies under 5 eV.", "Between 0.5 and 5 eV, a small sphere of it in water absorbs with its most prominent peak at 0.86 eV, where its cross-section for each volume is 6.8 μm² per μm³ and ε is 0.25 + 11i for the polarisation that absorbs most. By 5 eV that cross-section has risen further, to 61. The sphere's plasmon needs ε₁ near −3.5 and a small ε₂.", "From 6.77 eV to 7.16 eV, ε₁ is negative for one polarisation and positive for another, and that is the widest of several such stretches. But to count as hyperbolic it has to be larger in size than ε₂ in both, and no such range is 0.05 eV wide. Within that stretch it comes nearest at 6.88 eV, where ε is −0.34 + 5.9i at 20° from a and 0.36 + 6.2i along b."]}, "run_times": {"this_property": ["r²SCAN single point with independent-particle optics (12 atoms, 240 k-points, 120-point k-mesh for the optics, 196 bands, k·p interpolation between the k-points): 56 s on 16 vCPUs (AMD EPYC)."]}}